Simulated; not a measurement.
{"formula": "LaCu2Au", "space_group": "Cmcm", "property": "orbital make-up of the electronic states", "method": {"name": "r²SCAN, with Löwdin's projections of the states", "program": "our DFT code", "known_error": "In our tests on 61 crystals, our DFT code and VASP agreed within 0.05 eV on a centre and 1 point on a share nine times in ten, but another choice of orbitals often changes a share by 10 to 60% of itself, and typically moves a centre by 0.1 eV, or by 0.3 for an early metal's d and 0.7 for a metal's p."}, "notes": ["Our DFT code projects the states on free atoms' orbitals, made orthogonal by Löwdin's method, and our own script averages over energy, so counts and shares are approximate.", "A shell's centre is the mean energy of the middle 80% of its filled states, over all its element's atoms, and its marks are the means around their 10% and 90% points. Its count includes its share of the bonds, so a formally empty shell has one too.", "Energies are from the Fermi level, and states are counted down to −12 eV, or −17 for La 5d. A shell may have gaps between its marks, so its centre is a mean and needn't be a level. Weight in a distant band can pull a mark far out, and the centre too.", "Densities of states are of both spins, and are converged to about 5%, except beside narrow peaks and in dips. Those at the Fermi level are averaged over about 0.1 eV, so beside a steep edge they take in its tail.", "The rest of the states lies in shells that aren't named, such as most elements' outer s, or in no orbital, as between the atoms. Most metals' empty p shells aren't projected on, so their neighbours' counts and shares take in part of that weight.", "The d shell of La is wide enough to take in part of the neighbours' states, so its weight in the filled states and at the Fermi level can be too high.", "The f shell of La is empty in the free atom, so its count is mixed in from other states, and its weight in the filled states and at the Fermi level depends much on the projection.", "These states are calculated without spin–orbit coupling, which would split Au 5d."], "values": {"filled_shells": {"La 5d": {"electrons_per_atom": 2.4, "centre_eV": -2.75, "lower_mark_eV": -5.8, "upper_mark_eV": -0.3}, "La 4f": {"electrons_per_atom": 0.2, "centre_eV": -2.31, "lower_mark_eV": -5.3, "upper_mark_eV": -0.2}, "Cu 3d": {"electrons_per_atom": 9.7, "centre_eV": -2.9, "lower_mark_eV": -4.0, "upper_mark_eV": -2.2}, "Au 5d": {"electrons_per_atom": 9.6, "centre_eV": -5.14, "lower_mark_eV": -5.8, "upper_mark_eV": -3.3}}, "states_at_the_fermi_level_per_eV_per_atom": 0.49, "mean_states_per_eV_per_atom_in_ranges_from_the_fermi_level": {"−1.5 to 0 eV": 0.37, "−0.3 to 0 eV": 0.45, "0 to 0.3 eV": 0.56, "0 to 1.5 eV": 0.63}, "shares_at_the_fermi_level_percent": {"La 5d": 50, "Cu 3d": 7, "La 4f": 5, "Au 5d": 3, "the rest": 35}, "states_at_the_fermi_level_per_eV_per_atom_of_its_element": {"La 5d": 0.98, "La 4f": 0.11, "Cu 3d": 0.07, "Au 5d": 0.063}}, "structure": {"cell": {"a": 4.505, "b": 10.323, "c": 6.633}, "sites": [["La", "4c", 0, 0.0974, 0.25], ["Cu", "8f", 0, 0.387, 0.0656], ["Au", "4c", 0, 0.8014, 0.25]], "relaxed_in": "r²SCAN", "starting_structure": "a calculated one from the Alexandria database"}, "ground_state": {"method": "r²SCAN", "program": "our DFT code", "energy_above_hull_meV_per_atom": 63, "magnetic_order": "none"}, "notes_on_the_results": {"notes": ["Within 1.5 eV of the Fermi level the density of states, per eV and atom and averaged over about 0.1 eV, is highest (0.85) at +0.85 eV. It stays above half of that from −0.23 to +1.28 eV. Within 1.5 eV of the Fermi level it is lowest (0.29) at +1.40 eV."]}, "run_times": {"this_property": ["Our DFT code, r²SCAN single point with density of states (8 atoms, 486 k-points, 2,560-point k-mesh for the density of states): 35 s on 16 vCPUs (AMD EPYC)."]}}